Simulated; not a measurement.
{"formula": "MgPd2Al2", "space_group": "P-3m1", "property": "Bader charges", "method": {"name": "r²SCAN, with Bader's analysis of the density", "program": "our DFT code", "known_error": "In our tests on over 100 crystals, our DFT code's and VASP's mean charges of an element differed by 0.01 e in the median, and by about 0.3 e at most, in perchlorates, where our DFT code's match a calculation with all the electrons."}, "notes": ["A Bader charge is not an oxidation state: in a salt it's usually smaller, and in an alloy it also counts how the atoms share the space.", "Our own script averages the atoms' charges, and gives any maximum of the density on a bond between two like atoms of a non-metal or metalloid to those atoms.", "Electrons between the atoms, as in an electride, count as an atom's unless the density has a maximum there."], "values": {"mean_charges_e": {"Mg": 1.59, "Pd": -2.33, "Al": 1.53}, "mean_basin_volumes_Å3": {"Mg": 5.7, "Pd": 28.9, "Al": 9.9}}, "structure": {"cell": {"a": 4.327, "c": 5.137}, "sites": [["Mg", "1a", 0, 0, 0], ["Pd", "2d", "1/3", "2/3", 0.1642], ["Al", "2d", "1/3", "2/3", 0.6498]], "relaxed_in": "r²SCAN", "starting_structure": "a calculated one from the Alexandria database"}, "ground_state": {"method": "r²SCAN", "program": "our DFT code", "energy_above_hull_meV_per_atom": 61, "magnetic_order": "none"}, "notes_on_the_results": {"notes": ["The remaining notes are on the crystal's structure and ground state.", "Another structure of this formula, one from Alexandria in space group P4/mbm, lies 25 meV per atom below the crystal."]}, "run_times": {"this_property": ["Our DFT code, r²SCAN single point with Bader charges (5 atoms, 1,152 k-points): 10 s on 4 vCPUs (Intel Xeon)."]}}